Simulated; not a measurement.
{"formula": "RaNb2Xe5F22", "space_group": "Fmmm", "property": "electric field gradients and quadrupole couplings", "method": {"name": "r²SCAN", "program": "dft", "known_error": "In our tests on 74 crystals, 83 quadrupole couplings of various elements lay typically 10% from the measured ones, and within 25% four times in five, though small ones can be far off."}, "notes": ["The gradients are for atoms at rest. Vzz is the tensor's principal value of largest size. A coupling is the size of eQVzz/h, for the isotope's tabulated quadrupole moment Q (Stone, IAEA, INDC(NDS)-0833, 2021). A site's number counts its element's sites in the structure's order.", "Spin–orbit coupling is left out, which can move the gradients at and beside Xe. In our tests it moved some heavy elements' by next to nothing, and Bi's in Bi₂Se₃ by over half.", "We haven't compared a gradient at Ra with measurement, so the known error doesn't cover it.", "The remaining notes are on the crystal's structure and ground state.", "Nearly all the compounds of Ra from which the hull is built are copies of like elements' compounds, so a missing competing phase is likelier than usual.", "The gap of a halide in r²SCAN is typically 25 to 35% too narrow, by our tests.", "With spin–orbit coupling a gap in r²SCAN is usually too narrow, so it needn't be nearer the real one than the gap without."], "values": {"sites": {"Ra": {"Vzz_1e21_V_per_m2": 14.4, "asymmetry": 0.1}, "Nb": {"Vzz_1e21_V_per_m2": 3.1, "asymmetry": 0.01, "Vzz_axis": "at 82° to its shortest bond (to F)", "isotope": "93Nb", "quadrupole_coupling_size_MHz": 24.0, "highest_NQR_line_MHz": 3.99}, "Xe1": {"Vzz_1e21_V_per_m2": 236, "asymmetry": 0.01, "isotope": "131Xe", "quadrupole_coupling_size_MHz": 651, "highest_NQR_line_MHz": 325}, "Xe2": {"Vzz_1e21_V_per_m2": 247, "asymmetry": 0.01, "isotope": "131Xe", "quadrupole_coupling_size_MHz": 682, "highest_NQR_line_MHz": 341}, "Xe3": {"Vzz_1e21_V_per_m2": 251, "asymmetry": 0.02, "isotope": "131Xe", "quadrupole_coupling_size_MHz": 691, "highest_NQR_line_MHz": 345}, "F1": {"Vzz_1e21_V_per_m2": 23.7, "asymmetry": 0.0}, "F2": {"Vzz_1e21_V_per_m2": 24.2, "asymmetry": 0.02}, "F3": {"Vzz_1e21_V_per_m2": 4.57, "asymmetry": 0.01}, "F4": {"Vzz_1e21_V_per_m2": 23.8, "asymmetry": 0.04}, "F5": {"Vzz_1e21_V_per_m2": 3.08, "asymmetry": 0.11}}}, "structure": {"cell": {"a": 12.468, "b": 13.837, "c": 13.872}, "sites": [["Ra", "4a", 0, 0, 0], ["Nb", "8d", 0.25, 0, 0.25], ["Xe", "4b", 0, 0, 0.5], ["Xe", "8c", 0, 0.25, 0.25], ["Xe", "8e", 0.25, 0.25, 0], ["F", "8h", 0, 0.355, 0], ["F", "16m", 0, 0.1798, 0.1226], ["F", "16n", 0.1244, 0, 0.1706], ["F", "16o", 0.1869, 0.1161, 0], ["F", "32p", 0.1863, 0.0972, 0.328]], "relaxed_in": "r²SCAN", "starting_structure": "a guess, made by putting other elements into another crystal's structure, with its cell estimated from like compounds, by learned potentials and a fit to DFT's volumes"}, "ground_state": {"method": "r²SCAN", "program": "dft", "energy_above_hull_meV_per_atom": 0, "magnetic_order": "none"}, "notes_on_the_results": {"notes": ["Among the atoms of Nb, Vzz lies along 2 different directions.", "By Löwdin's projections, Nb's d orbitals hold 2.66 electrons, and dxy + dx²−y² − (dxz + dyz)/2 − dz² is +0.02, with z along the axis of Vzz. These counts move charge from anions to cations, so they compare only between sites with like neighbours, and to about 0.03 electron. A positive imbalance makes Vzz more positive, but uneven p orbitals, which aren't counted, often outweigh it."]}, "run_times": {"this_property": ["r²SCAN single point with electric field gradients (30 atoms, 4×4×4 k-mesh): 17 s on 16 vCPUs (Intel Xeon).", "r²SCAN single point (30 atoms, 4×4×4 k-mesh): 47 s on 16 vCPUs (Intel Xeon).", "Together these used 17 vCPU-minutes."]}}